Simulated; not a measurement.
{"subject": "Diffusion of one Ru adatom on Ru(0001) with Bi in a quarter of its top layer", "series": ["Adatoms on Ru(0001) with Bi in a quarter of its top layer, in which the adatom changes", "Ru adatoms on Ru(0001), with a solute in a quarter of its top layer, in which the solute changes"], "substrate": "The cell has Bi₄Ru₆₀ and one adatom, in 10.76 × 10.76 Å at 60°, and is 21.9 Å high. It was cut from the hcp crystal (a = 2.691 Å in PBEsol, and r²SCAN+rVV10's c/a of 1.577), with close-packed rows along x, and its lowest 32 atoms are held. The added element's arrangement is a chosen model, p(2×2), and wasn't compared with others, such as mixed, clustered or misfitted ones. The clean slab was relaxed in each semilocal method, also from one random shake, after which it distorted by up to 0.17 Å in RPBE (which lowers the cell by 0.04 eV). Each method keeps its own lowest structure, and the others' began from r²SCAN+rVV10's. No other reconstruction was tried, whatever the real face does.", "method": {"PBEsol": "Plane-wave PAW in the DFT code, with a cutoff of 420 eV (the middle of a smooth one), 3 × 3 k-points centred on Γ, Gaussian smearing of 0.15 eV extrapolated to zero, and a dipole correction. Sites and saddles were run without spin, unless a test of each found a lower magnetic state. Each site and saddle is converged to 0.03 eV/Å on DFT's own forces, and each saddle's DFT curvature along its path is negative or nearly zero, unless a doubt says otherwise. Forces had an SCF tolerance of 1e-6 eV an atom, which is looser than the default. Each energy had the default, and the program's search for lower electronic states. In a magnetic slab that search keeps the order of the slab's moments.", "r²SCAN+rVV10": "Converged in the same way at its own lattice constant (+0.2%), with a cutoff of 450 eV. Its points began at PBEsol's, and it had no search of its own for other sites or paths.", "RPBE": "Converged in the same way at its own lattice constant (+1.6%), with a cutoff of 420 eV. Its points began at PBEsol's, and it had no search of its own for other sites or paths.", "search": "The learned potential PET-MAD-S v1.6.0, corrected to this case's 41 PBEsol points, proposed the structures. From 9 unlike places it found 2 sites and traced 2 paths between sites, and 1 exchange with one surface atom, of which DFT followed the lowest if it came within about 0.6 eV of the hops. Every energy here is DFT's, but which sites a saddle joins, and the stability of each point in other directions, rest on that corrected potential.", "left_out": "The energies have no zero-point or thermal part, and no spin–orbit coupling. The cell is neutral, and the surface has no defects but those named."}, "known_errors": ["No measurement on a strained, capped, alloyed or partly covered metal was compared. Against 87 measured barriers on flat faces, mostly of metals, r²SCAN+rVV10's median error is 26% (0.08 eV), more often too high than too low, which misses our mark of 20%. Between cases that share an adatom or a substrate and differ by over 0.1 eV, it has the right order in 169 of 186 pairs, with a mean error of 47% of the mean difference. The measurements have errors too, and those of different laboratories sometimes differ severalfold. On the 67 that all three have, the median errors are 25% in r²SCAN+rVV10, 26% in PBEsol and 19% in RPBE.", "Against 26 measured adsorption energies of metal atoms, nearly all on metals, r²SCAN+rVV10's median error is 26% (0.53 eV; always guessing the measured median gives 15%), and it binds too strongly in 21. That misses our mark of 10%.", "A harder search from other starts, begun on another potential, was made for 24 random cases of this sort. It changed none of 31 barriers by over 0.03 eV, and 2 more had a value in only one of the searches. Rearranged structures are only met by chance, and it met one over 0.1 eV below the usual search's lowest in 1 of those cases. In one its lowest site was 1.6 eV (20%) higher.", "In 15 random cases on flat metals, two more layers with a finer k-mesh and more vacuum changed barriers by a mean of 0.01 eV (2% of their mean size) and at most 0.03 eV, and adsorption energies by a mean of 0.04 eV (1% or less of their mean size) and at most 0.14 eV. In 1 case the larger cell gave no barrier. In one more the two cells' lowest sites were unlike structures, 2.8 eV apart.", "In 11 random cases on flat metals, a wider cell changed barriers by a mean of 0.01 eV (3% of their mean size) and at most 0.07 eV, and adsorption energies by a mean of 0.04 eV (1% of their mean size) and at most 0.11 eV. In one more the two cells' lowest sites were unlike structures, 1.1 eV apart."], "meanings": "An adsorption energy is from the clean slab and the free atom, and is negative where the atom binds. A barrier for hopping is the highest saddle on the lowest route that was found from the adatom's lowest site to a copy of it, less that site's energy. A structure counts as rearranged, and not as a site, if an atom of the slab has left its place, or if the adatom lies over 2 Å below where it would touch the slab from above (by covalent radii). In an exchange the adatom takes a surface atom's place, and that atom becomes the adatom. Its barrier also counts from the lowest site.", "doubts": ["Some of these results are doubtful; see the notes after them."], "energies_eV": {"barrier for hopping, in the easiest direction": {"PBEsol": 1.027, "r²SCAN+rVV10": 0.941, "RPBE": 1.031}, "barrier for exchange with a surface atom": {"PBEsol": 0.775, "r²SCAN+rVV10": 0.653, "RPBE": 0.668}, "adsorption energy": {"PBEsol": -5.855, "r²SCAN+rVV10": -4.736, "RPBE": -4.426}, "energy after an exchange, from the adatom's lowest site": {"PBEsol": -2.685}}, "agreement_between_methods": ["The barrier for hopping spans 0.090 eV among these 3 methods, or 9% of their mean size.", "The adsorption energy spans 1.429 eV among these 3 methods, or 29% of their mean size.", "Of the easiest hop and exchange, exchange is lower in PBEsol, r²SCAN+rVV10 and RPBE.", "They agree on the sign of each energy that more than one of them gives."], "rates_per_second": {"about": "At 25, 100, 250 and 400 °C, for crossing one copy of that saddle from the site that its barrier counts from, by transition-state theory with no tunnelling or recrossing. Every method takes PBEsol's prefactors, which treat the adatom alone, on a held slab, as a quantum harmonic oscillator. The prefactors haven't been checked against measurements, and an error of 0.1 eV in a barrier changes a rate 49-fold at 25 °C and 5.6-fold at 400 °C.", "hopping, in the easiest direction": {"prefactor": "3.5e12, 3.5e12, 3.5e12, 3.4e12 (from vibrations of 3.2, 3.2 and 6.1 THz at the site, and 2.8 and 6.6 THz across the saddle)", "PBEsol": "1.5e-5, 4.7e-2, 4.4e2, 7.1e4", "r²SCAN+rVV10": "4.3e-4, 6.8e-1, 3.0e3, 3.1e5", "RPBE": "1.3e-5, 4.1e-2, 4.0e2, 6.6e4", "fastest_over_slowest": "33, 16, 7.4, 4.7"}, "exchange with a surface atom": {"prefactor": "3.5e12, 3.5e12, 3.5e12, 3.4e12 (assumed to be that for hopping in the easiest direction, so these rates may be tenfold off or more)", "PBEsol": "2.8e-1, 1.2e2, 1.2e5, 5.4e6", "r²SCAN+rVV10": "3.2e1, 5.2e3, 1.8e6, 4.5e7", "RPBE": "1.8e1, 3.3e3, 1.3e6, 3.4e7", "fastest_over_slowest": "1.2e2, 44, 15, 8.2"}}, "routes_in_PBEsol": {"barrier for hopping, in the easiest direction": "Routes of this height span the whole plane. On the corrected potential one of them has 2 moves, of 3.1 and 3.1 Å, and advances by (-2.7, -4.7) Å.", "barrier for exchange with a surface atom": "On the corrected potential the Bi atom that is pushed out ends 4.8 Å from where the adatom was."}, "sites_and_saddles_in_PBEsol": {"lowest site": {"place": "an hcp hollow (above an atom of the second layer)", "nearest_neighbours_A": "3 Ru at 2.36", "height_over_the_clean_slab's_outermost_atom_A": 0.67, "most_displaced_atom_of_the_slab": "Bi, by 0.28 Å", "adatom's_Bader_charge_e": -0.17, "adatom's_Hirshfeld_moment_muB": 0.0, "change_in_the_work_function_eV": -0.21, "atoms_around_the_adatom_A": "Ru 0.00 0.00 0.00; Ru -1.49 -0.86 -1.62; Ru 0.00 1.72 -1.62; Ru 1.49 -0.86 -1.62; Bi -2.79 1.61 -0.41; Bi 0.00 -3.22 -0.41; Bi 2.80 1.61 -0.41; Ru 0.00 0.00 -3.68"}, "saddle of the hop": {"energy_over_the_lowest_site_eV": 1.027, "place": "the site atop an atom", "nearest_neighbours_A": "1 Ru at 2.21", "height_over_the_clean_slab's_outermost_atom_A": 1.0, "most_displaced_atom_of_the_slab": "Bi, by 0.27 Å", "adatom's_Bader_charge_e": -0.14, "adatom's_Hirshfeld_moment_muB": 0.0, "change_in_the_work_function_eV": -0.12, "adatom's_rough_share_of_the_motion_along_the_path": 0.92, "atoms_around_the_adatom_A": "Ru 0.00 0.00 0.00; Ru 0.01 -0.01 -2.21; Bi -2.71 -0.15 -0.75; Bi 2.71 -0.15 -0.75; Ru -1.40 2.18 -1.91; Ru 1.41 2.18 -1.91; Ru -1.31 -2.35 -1.94; Ru 1.32 -2.36 -1.94"}, "saddle of the exchange": {"energy_over_the_lowest_site_eV": 0.775, "nearest_neighbours_A": "2 Ru at 2.29, 1 Bi at 2.61", "height_over_the_clean_slab's_outermost_atom_A": 0.53, "most_displaced_atom_of_the_slab": "Bi, by 1.30 Å, with its neighbours 1 Ru at 2.61, 2 Ru at 2.69 Å", "adatom's_Bader_charge_e": -0.1, "adatom's_Hirshfeld_moment_muB": 0.0, "change_in_the_work_function_eV": -0.03, "adatom's_rough_share_of_the_motion_along_the_path": 0.52, "atoms_around_the_adatom_A": "Ru 0.00 0.00 0.00; Ru -1.50 0.84 -1.52; Ru 1.50 0.84 -1.52; Bi 0.00 -2.59 0.27; Ru 2.46 -1.60 -1.49; Ru -2.46 -1.60 -1.49; Ru 0.00 3.06 -1.48; Ru 1.32 -0.80 -3.57; Ru -1.33 -0.80 -3.57; Ru 0.00 1.54 -3.57; Bi -2.67 3.14 -0.26; Bi 2.67 3.14 -0.25"}, "end of the exchange": {"energy_over_the_lowest_site_eV": -2.685, "nearest_neighbours_A": "3 Ru at 2.57, 2 Ru at 2.62, 2 Ru at 2.65, 2 Ru at 2.66", "height_over_the_clean_slab's_outermost_atom_A": -1.0, "most_displaced_atom_of_the_slab": "Bi, by 2.80 Å, with its neighbours 2 Ru at 2.67, 1 Ru at 3.04 Å", "place": "in the place of the atom that it pushed out", "adatom's_Bader_charge_e": -0.02, "adatom's_Hirshfeld_moment_muB": 0.0, "change_in_the_work_function_eV": 0.1, "atoms_around_the_adatom_A": "Ru 0.00 0.00 0.00; Ru 1.34 0.78 -2.05; Ru -1.34 0.78 -2.06; Ru 0.01 -1.55 -2.06; Ru 2.62 -0.01 0.01; Ru 1.30 2.27 0.01; Ru 1.36 -2.28 0.02; Ru -1.30 2.32 0.02; Ru -2.66 0.06 0.00; Ru -1.28 -2.34 -0.01; Bi -2.15 -1.24 2.27; Ru -2.70 -1.56 -2.03; Ru 0.00 3.12 -2.04; Ru 2.70 -1.55 -2.04; Ru 0.00 0.00 -4.16"}, "other site 1": {"energy_over_the_lowest_site_eV": 0.373, "place": "an fcc hollow (above no atom of the second layer)", "nearest_neighbours_A": "2 Ru at 2.35, 1 Ru at 2.36", "height_over_the_clean_slab's_outermost_atom_A": 0.72, "most_displaced_atom_of_the_slab": "Bi, by 0.30 Å", "adatom's_Bader_charge_e": -0.19, "adatom's_Hirshfeld_moment_muB": 0.0, "change_in_the_work_function_eV": -0.14, "atoms_around_the_adatom_A": "Ru 0.00 0.00 0.00; Ru 0.00 -1.75 -1.58; Ru 1.51 0.88 -1.58; Ru -1.52 0.88 -1.58; Bi 2.75 -1.59 -0.43; Bi -2.76 -1.59 -0.44; Bi 0.00 3.19 -0.44; Ru 1.36 -0.78 -3.75; Ru -1.36 -0.78 -3.75; Ru 0.00 1.57 -3.75"}}, "clean_surface": {"work_function_eV": {"PBEsol": 4.17, "r²SCAN+rVV10": 4.18, "RPBE": 3.93}, "largest_Hirshfeld_moment_of_an_atom_muB": {"PBEsol": 0.0, "r²SCAN+rVV10": 0.61, "RPBE": 0.0}}, "free_atom": {"moment_muB": {"PBEsol": 4.0, "r²SCAN+rVV10": 4.0, "RPBE": 4.0}}, "notes_on_the_results": {"doubts": ["The search in PBEsol ended with a site or path that DFT hadn't converged and that might change a barrier.", "PBEsol converged on a lower saddle than the one given, which the search's last paths don't include, so it may have missed a lower route.", "For the lowest site, the program warned in r²SCAN+rVV10 that it couldn't confirm the electronic state as the lowest.", "The clean slab is magnetic in r²SCAN+rVV10 (up to 0.61 μB on an atom), but not in PBEsol and RPBE. That magnetism may be an error of the functional, which its values then carry.", "The clean slab takes another structure in RPBE than in r²SCAN+rVV10, so their values are for unlike surfaces."]}, "run_times": ["r²SCAN+rVV10 relaxation of a bulk metal in the DFT code (2 atoms): 12 s on 8 vCPUs (AMD EPYC).", "r²SCAN+rVV10 relaxation of a clean slab (64 atoms): 965 s on 16 vCPUs (AMD EPYC).", "PBEsol relaxation of a bulk metal in the DFT code (2 atoms): 8 s on 8 vCPUs (AMD EPYC).", "PBEsol relaxation of a clean slab, 2 runs (64 atoms): 52 to 246 s each on 16 vCPUs (AMD EPYC).", "search for sites and paths on the learned potential PET-MAD-S v1.6.0 (65 atoms): 214 s on 8 vCPUs (AMD EPYC).", "PBEsol single points that steer the search in the DFT code, 5 runs (65 atoms): 37 to 168 s each on 16 vCPUs (AMD EPYC).", "search for sites and paths on the learned potential PET-MAD-S v1.6.0, corrected to the DFT points so far, 5 runs (65 atoms): 209 to 515 s each on 8 vCPUs (AMD EPYC).", "PBEsol points that settle a minimum, and its search for lower states, in the DFT code, 3 runs (65 atoms): 326 to 335 s each on 16 vCPUs (AMD EPYC, Intel Xeon).", "PBEsol points that settle a saddle, and its search for lower states, in the DFT code, 4 runs (65 atoms): 360 to 715 s each on 16 vCPUs (AMD EPYC, Intel Xeon).", "PBEsol single point of a clean slab, with the search for lower states, in the DFT code (64 atoms): 277 s on 16 vCPUs (AMD EPYC).", "PBEsol states of a free atom in the DFT code (1 atoms): 14 s on 8 vCPUs (AMD EPYC).", "PBEsol single points for the adatom's vibrations in the DFT code, 2 runs (65 atoms): 189 to 199 s each on 16 vCPUs (AMD EPYC).", "r²SCAN+rVV10 single point of a clean slab, with the search for lower states, in the DFT code (64 atoms): 495 s on 16 vCPUs (AMD EPYC).", "r²SCAN+rVV10 states of a free atom in the DFT code (1 atoms): 40 s on 8 vCPUs (AMD EPYC).", "r²SCAN+rVV10 points that settle a minimum, and its search for lower states, in the DFT code (65 atoms): 1,704 s on 16 vCPUs (AMD EPYC).", "r²SCAN+rVV10 points that settle a saddle, and its search for lower states, in the DFT code, 2 runs (65 atoms): 799 to 1,056 s each on 16 vCPUs (AMD EPYC).", "RPBE relaxation of a bulk metal in the DFT code (2 atoms): 8 s on 8 vCPUs (AMD EPYC).", "RPBE relaxation of a clean slab, 2 runs (64 atoms): 58 to 502 s each on 16 vCPUs (AMD EPYC).", "RPBE single point of a clean slab, with the search for lower states, in the DFT code (64 atoms): 325 s on 16 vCPUs (AMD EPYC).", "RPBE states of a free atom in the DFT code (1 atoms): 16 s on 8 vCPUs (AMD EPYC).", "RPBE points that settle a minimum, and its search for lower states, in the DFT code (65 atoms): 392 s on 16 vCPUs (Intel Xeon).", "RPBE points that settle a saddle, and its search for lower states, in the DFT code, 2 runs (65 atoms): 466 to 640 s each on 16 vCPUs (AMD EPYC)."]}